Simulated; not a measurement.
{"material": "amorphous Si₇₁Mg₂₉ oxide", "nominal_atomic_percent": {"Mg": 10.7, "O": 63.1, "Si": 26.2}, "how_its_cells_were_made": "The learned potential PET-MAD-S 1.6 cooled 6 melts of about 99 atoms (starting temperature 4000 to 4400 K) at 87 to 98 K/ps, with its pressure corrected to DFT's, to 45% of their starting temperature, and then to 300 K in a few ps. VASP, in r²SCAN+rVV10 without spin, then relaxed each glass's atoms and volume at 0 K. Springs kept the hot anions from pairing. So fast a quench leaves more disorder than a real glass has, and the composition may really crystallise or unmix.", "cell": "Number 1 of 6. One cell's values scatter about the glass's.", "atoms_in_the_cell": {"Mg": 11, "O": 63, "Si": 26}, "structure": {"method": "A learned potential's quench, last relaxed in r²SCAN+rVV10 by our DFT code.", "cubic_cell_side_angstrom": 10.954, "positions_angstrom": {"Mg": [[9.79, 2.02, 6.42], [3.88, 10.81, 10.85], [1.53, 0.46, 8.26], [6.85, 8.22, 3.55], [8.9, 2.71, 3.59], [2.39, 2.53, 0.15], [2.94, 4.51, 2.05], [7.76, 3.2, 9.34], [8.22, 10.77, 3.0], [0.95, 3.59, 3.88], [6.32, 5.81, 9.08]], "O": [[9.64, 5.04, 1.04], [9.51, 5.63, 7.14], [6.71, 9.64, 7.55], [4.04, 3.61, 0.5], [8.62, 8.68, 2.96], [1.22, 3.96, 0.8], [1.35, 7.48, 5.32], [7.91, 5.02, 10.02], [10.63, 1.36, 8.08], [4.18, 9.45, 1.73], [7.49, 1.79, 2.64], [4.13, 2.11, 9.46], [0.19, 9.92, 5.23], [1.49, 3.82, 8.01], [2.87, 7.89, 9.33], [1.55, 5.47, 3.43], [2.96, 7.75, 3.35], [4.7, 3.36, 6.96], [2.64, 3.99, 5.65], [9.2, 3.71, 5.19], [10.39, 10.31, 2.65], [1.31, 1.54, 9.92], [7.8, 0.22, 0.77], [6.51, 2.49, 0.06], [8.55, 3.18, 7.57], [9.56, 0.92, 4.48], [5.81, 3.94, 9.17], [9.99, 2.87, 10.57], [9.96, 0.31, 10.33], [6.17, 6.92, 7.45], [0.28, 7.79, 3.0], [0.61, 2.55, 5.7], [5.32, 0.73, 1.44], [1.31, 0.73, 3.67], [2.56, 5.45, 9.93], [5.51, 10.39, 9.87], [2.54, 2.82, 3.01], [4.8, 5.66, 5.48], [10.42, 3.04, 2.47], [9.75, 7.19, 9.36], [5.42, 0.92, 7.55], [2.76, 1.72, 7.19], [7.04, 5.13, 1.65], [4.62, 4.93, 2.86], [1.68, 9.33, 7.29], [2.68, 0.87, 1.23], [8.1, 7.14, 0.48], [6.3, 10.11, 3.32], [3.13, 7.09, 0.9], [3.35, 5.61, 7.53], [8.33, 9.26, 9.95], [4.25, 8.82, 7.24], [5.06, 6.61, 10.2], [5.47, 7.33, 2.31], [0.88, 6.37, 8.08], [7.63, 0.69, 9.06], [2.97, 10.44, 9.09], [7.18, 5.07, 6.27], [6.18, 8.01, 5.44], [10.32, 8.13, 6.95], [3.86, 0.43, 3.56], [6.83, 6.16, 4.03], [10.23, 8.54, 0.72]], "Si": [[3.93, 7.86, 2.07], [4.3, 2.04, 7.81], [5.8, 8.43, 7.0], [10.3, 6.8, 7.89], [10.69, 1.63, 9.7], [8.43, 10.83, 10.25], [3.94, 4.67, 6.36], [4.95, 10.63, 2.65], [9.15, 8.02, 10.59], [10.61, 3.73, 1.0], [10.89, 0.05, 4.05], [3.02, 9.07, 8.27], [3.52, 6.74, 10.29], [5.09, 3.18, 10.36], [5.93, 5.73, 2.69], [0.67, 8.68, 6.15], [10.11, 8.71, 2.34], [6.23, 10.85, 8.56], [6.29, 6.28, 5.66], [8.62, 4.41, 6.52], [6.78, 1.42, 1.26], [1.8, 2.99, 6.63], [2.03, 5.31, 8.42], [1.53, 7.03, 3.75], [2.61, 1.24, 2.81], [8.17, 5.52, 0.55]]}}, "density": {"method": "The volume that VASP's r²SCAN+rVV10 gave after the learned potential's quench.", "known_error": "It was 4% from the measured density (root mean square) in 45 oxide glasses and dense films.", "g_per_cm3": 2.53}, "thermal_conductivity": {"method": "Calculated by the harmonic theory of Allen and Feldman, in r²SCAN+rVV10 without spin, by our plane-wave PAW DFT code. That relaxed the cell's atoms again at its volume, to 0.003 eV/Å, and found its force constants by perturbation theory, at 500 eV and Γ. They were interpolated to 4×4×4 wavevectors, with the long-ranged forces of the Born charges. A mode's diffusivity sums its couplings to the others by the heat flux, and we gave that sum's delta function a Gaussian's standard deviation of 1.4 meV, which is four spacings of the lower half of the modes. The modes have Bose–Einstein statistics, and the structure is frozen at every temperature. Anharmonicity, the long free paths of sound waves, any electrons' heat and a film's interfaces are left out.", "known_error": "It usually reads low, and it failed its check on films. For about 55 bulk oxide glasses at room temperature, it gave a median 0.8 of the measured value, and 0.65 to 1.1 for eight in ten. About a quarter of those were measured as diffusivities, which we multiplied by our own heat capacities. For 19 oxide and nitride films the median was 0.8 too, but that range was 0.5 to 1.6, and it predicted the changes between one laboratory's films no better than assuming none. In–Zn and In–Ga–Zn oxides read 0.45 to 0.75, and no oxide of Hf or Zr could be checked. Other temperatures are nearly unchecked, and the cold values can be much lower still, as Si₃N₄'s was at 100 K.", "at_300_k_w_per_m_k": 1.03, "along_x_y_and_z_at_300_k_w_per_m_k": [1.1, 1.04, 0.939], "by_temperature_w_per_m_k": {"100 K": 0.497, "150 K": 0.709, "200 K": 0.854, "250 K": 0.954, "300 K": 1.03, "400 K": 1.12, "500 K": 1.18, "600 K": 1.22}}, "dielectric_response": {"method": "Perturbation theory in r²SCAN+rVV10 by our DFT code, on a shifted 2×2×2 mesh, with the ions' part from the harmonic modes at Γ. One soft mode can dominate that part in a cell.", "known_error": "These weren't themselves checked against measurements. In 356 oxide cells both constants were a median 2% above those of a method in VASP, whose static constant erred by about 25% against measured oxides. That one was 1.6 to 1.8 times too high for five of nine films with much La or Zr, and only 0.4 to 0.6 of the four highest measured constants, those of Nb₂O₅, SrTa₂O₆, LaLuO₃ and a bismuth borate.", "electronic_dielectric_constant": 2.37, "static_dielectric_constant": 5.53, "mean_born_charges_e": {"Mg": 2.03, "O": -1.65, "Si": 3.15}}, "run_times": ["r²SCAN+rVV10 relaxation, perturbation theory with a field and Allen–Feldman sums in our DFT code (100 atoms): 371 s on 16 vCPUs (AMD EPYC)."]}